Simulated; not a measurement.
{"formula": "Y2RhCu", "space_group": "Amm2", "property": "orbital make-up of the electronic states", "method": {"name": "r²SCAN, with Löwdin's projections of the states", "program": "our DFT code", "known_error": "In our tests on 61 crystals, our DFT code and VASP agreed within 0.05 eV on a centre and 1 point on a share nine times in ten, but another choice of orbitals often changes a share by 10 to 60% of itself, and typically moves a centre by 0.1 eV, or by 0.3 for an early metal's d and 0.7 for a metal's p."}, "notes": ["Our DFT code projects the states on free atoms' orbitals, made orthogonal by Löwdin's method, and our own script averages over energy, so counts and shares are approximate.", "A shell's centre is the mean energy of the middle 80% of its filled states, over all its element's atoms, and its marks are the means around their 10% and 90% points. Its count includes its share of the bonds, so a formally empty shell has one too.", "Energies are from the Fermi level, and states are counted down to −12 eV, or −17 for Y 4d. A shell may have gaps between its marks, so its centre is a mean and needn't be a level. Weight in a distant band can pull a mark far out, and the centre too.", "Densities of states are of both spins, and are converged to about 5%, except beside narrow peaks and in dips. Those at the Fermi level are averaged over about 0.1 eV, so beside a steep edge they take in its tail.", "The rest of the states lies in shells that aren't named, such as most elements' outer s, or in no orbital, as between the atoms. Most metals' empty p shells aren't projected on, so their neighbours' counts and shares take in part of that weight.", "The d shell of Y is wide enough to take in part of the neighbours' states, so its weight in the filled states and at the Fermi level can be too high."], "caution": "The crystal's structure or ground state is in some doubt; see the notes after the results.", "values": {"filled_shells": {"Y 4d": {"electrons_per_atom": 2.0, "centre_eV": -2.09, "lower_mark_eV": -4.0, "upper_mark_eV": -0.2}, "Rh 4d": {"electrons_per_atom": 8.5, "centre_eV": -2.32, "lower_mark_eV": -3.6, "upper_mark_eV": -1.3}, "Cu 3d": {"electrons_per_atom": 9.7, "centre_eV": -3.35, "lower_mark_eV": -3.8, "upper_mark_eV": -2.3}}, "states_at_the_fermi_level_per_eV_per_atom": 0.71, "mean_states_per_eV_per_atom_in_ranges_from_the_fermi_level": {"−1.5 to 0 eV": 0.6, "−0.3 to 0 eV": 0.74, "0 to 0.3 eV": 0.68, "0 to 1.5 eV": 0.83}, "shares_at_the_fermi_level_percent": {"Y 4d": 63, "Rh 4d": 10, "Cu 3d": 3, "the rest": 24}, "states_at_the_fermi_level_per_eV_per_atom_of_its_element": {"Y 4d": 0.9, "Rh 4d": 0.28, "Cu 3d": 0.077}}, "structure": {"cell": {"a": 4.304, "b": 3.82, "c": 10.386}, "sites": [["Y", "2a", 0, 0, 0], ["Y", "2b", 0.5, 0, 0.2781], ["Rh", "2a", 0, 0, 0.7189], ["Cu", "2b", 0.5, 0, 0.5668]], "relaxed_in": "r²SCAN", "starting_structure": "a calculated one from the Alexandria database"}, "ground_state": {"method": "r²SCAN", "program": "our DFT code", "energy_above_hull_meV_per_atom": 15, "magnetic_order": "none"}, "notes_on_the_results": {"notes": ["Within 1.5 eV of the Fermi level the density of states, per eV and atom and averaged over about 0.1 eV, is highest (1.18) at +1.10 eV. Within 1.5 eV of the Fermi level it is lowest (0.17) at −0.95 eV.", "The remaining notes are on the crystal's structure and ground state.", "The crystal lies 15 meV per atom above another structure of this formula, one from OQMD in space group P2_1/m."]}, "run_times": {"this_property": ["Our DFT code, r²SCAN single point with density of states (4 atoms, 800 k-points, 4,860-point k-mesh for the density of states): 22 s on 16 vCPUs (AMD EPYC)."]}}